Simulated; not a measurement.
{"formula": "SrCuScSe2S", "space_group": "Cmcm", "property": "relaxed structure and formation energy", "method": {"name": "r²SCAN", "program": "dft", "known_error": "On compounds other than oxides and halides in our tests, it missed measured formation enthalpies by 0.06 eV per atom and volumes by 1.6% on average. Its competing phases and elements may have used one too. Put on one zero, their energies agreed within 0.13 meV per atom in nine of ten, but about one magnetic run in fifty ended in another state."}, "notes": ["A learned potential took the relaxation's first steps, and DFT finished it. No distortion of lower symmetry was looked for, except any that an order of spins or orbitals brings, so the crystal may be unstable against one.", "The hull is built from a list of measured and predicted phases of these elements, in the same method. Most of those were relaxed by a learned potential and then loosely by DFT, which in a few left the potential's cell as it was.", "In our tests the cohesive energies of 22 transition metals missed by 0.4 eV per atom on average, and a compound carries its elements' errors in proportion.", "Our list of phases has no other structure of this formula, so none was compared.", "r²SCAN puts Cu's and Ag's filled d levels too high, so such a compound's gap is typically 0.6 to 1.1 eV too narrow, and can close."], "values": {"formation_energy_eV_per_atom": -1.759, "energy_above_hull_meV_per_atom": 0, "cohesive_energy_eV_per_atom": 4.71, "band_gap_eV": 0.97, "gap_is_direct": false, "least_direct_gap_eV": 1.25, "density_g_per_cm3": 4.95, "volume_Å3_per_atom": 21.61, "magnetic_order": "none", "dimensions_of_bonding": 3, "is_polar": false, "nearest_neighbours_Å": {"Cu–S": 2.33, "Cu–Se": 2.42, "Sc–S": 2.64, "Sr–S": 3.01}, "neighbours": {"Sr": "2 S at 3.01 Å and 6 Se (4 at 3.21 and 2 at 3.33 Å)", "Cu": "2 S at 2.33 Å, 2 Se at 2.42 Å and 4 Sc at 3.18 Å [CuS₂Se₂ tetrahedron, angles 105 to 116°]", "Sc": "2 S at 2.64 Å, 4 Se at 2.73 Å and 4 Cu at 3.18 Å [ScS₂Se₄ octahedron]", "Se": "1 Cu at 2.42 Å, 2 Sc at 2.73 Å and 3 Sr (2 at 3.21 and 1 at 3.33 Å)", "S": "2 Cu at 2.33 Å (116° apart), 2 Sc at 2.64 Å and 2 Sr at 3.01 Å"}, "shortest_distances_of_other_pairs_Å": {"Sr–Cu": 3.52, "Sr–Sr": 3.94, "Cu–Cu": 3.94, "Sc–Sc": 3.94}, "lowest_mixture_of_other_formulas": [{"formula": "SrCuScSe3", "space_group": "Cmcm", "share_of_atoms": 0.667, "formation_energy_eV_per_atom": -1.692, "structure_is_from": "OQMD"}, {"formula": "SrCuScS3", "space_group": "Cmcm", "share_of_atoms": 0.333, "formation_energy_eV_per_atom": -1.863, "structure_is_from": "Alexandria"}], "energy_above_that_mixture_meV_per_atom": -10}, "structure": {"cell": {"a": 3.935, "b": 13.292, "c": 9.914}, "sites": [["Sr", "4c", 0, 0.2606, 0.25], ["Cu", "4c", 0, 0.5253, 0.25], ["Sc", "4a", 0, 0, 0], ["Se", "8f", 0, 0.3635, 0.5564], ["S", "4c", 0, 0.9319, 0.25]], "relaxed_in": "r²SCAN", "before_relaxation": {"source": "a calculated one from the Open Quantum Materials Database", "space_group": "Cmcm", "cell": {"a": 3.938, "b": 13.349, "c": 9.944}, "sites": [["Sr", "4c", 0, 0.2599, 0.25], ["Cu", "4c", 0, 0.5262, 0.25], ["Sc", "4a", 0, 0, 0], ["Se", "8f", 0, 0.3625, 0.5551], ["S", "4c", 0, 0.9315, 0.25]]}}, "notes_on_the_results": {"notes": ["Through its 6 Se and 2 S, Sr shares faces with 2 Sr, edges with 4 Sr, 3 Cu and 6 Sc, and corners with 4 Cu and 4 Sc. Through its 2 Se and 2 S, Cu shares edges with 3 Sr and 4 Sc, and corners with 4 Sr and 2 Cu (Cu–S–Cu 116°). Through its 4 Se and 2 S, Sc shares edges with 6 Sr, 4 Cu and 2 Sc, and corners with 4 Sr and 2 Sc (Sc–S–Sc 140°).", "The formation energy is relative to fcc Sr (ferromagnetic in r²SCAN, unlike the real metal; the moments lower that metal by about 8 meV per Sr atom), fcc Cu, hcp Sc (ferromagnetic in r²SCAN, unlike the real metal; the moments lower that metal by about 40 meV per Sc atom), trigonal Se and orthorhombic S₈.", "No moments survive from a start with parallel spins.", "The band gap is indirect, from Γ to the zone-boundary point k = (0, 1, 0). The least direct gap lies at the zone-boundary point k = (0, 1, 0). Here k is in the reciprocal axes of the conventional cell."]}, "run_times": {"relaxation_and_ground_state": ["The learned potential PET-MAD, first guess at the structure, which DFT may not use (12 atoms): 10 s on 4 vCPUs (Intel Xeon).", "r²SCAN single point, 3 runs (12 atoms): from 26 s (160 k-points) to 30 s (192 k-points) on 4 vCPUs (AMD EPYC), summing to 83 s.", "r²SCAN relaxation (12 atoms, 96 k-points, 5 steps): 12 s on 16 vCPUs (AMD EPYC).", "r²SCAN single point with band energies (12 atoms, 96 k-points, bands at 99 k-points): 12 s on 16 vCPUs (AMD EPYC).", "r²SCAN single point with band energies (12 atoms, 96 k-points, bands at 8 k-points): 20 s on 4 vCPUs (AMD EPYC).", "Together these used 14 vCPU-minutes."]}}